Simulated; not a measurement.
{"formula": "LiMnAsO4", "space_group": "Pnma", "property": "refractive index and optical absorption", "method": {"name": "r²SCAN+U by independent particles, moved to HSE06's gap, without excitons, local fields, phonons or spin–orbit coupling", "program": "dft", "known_error": "We have no test on magnets, and in our tests on 54 other crystals with direct gaps over 1.2 eV, it missed the refractive index measured below the gap by 3% on average."}, "notes": ["In a magnet one shift for all transitions is crude, and those within an ion's own shell, which colour many such crystals, are missing.", "The onsets share the error of HSE06's gap. In our tests on eight chalcogenides of divalent manganese, HSE06 missed the measured gap by 0.3 eV on average, and was about 1 eV too narrow in the one oxide.", "The remaining notes are on the crystal's structure and ground state.", "In our tests on oxides of divalent Mn or Ni, the gap in r²SCAN with a U was mostly too narrow, by up to 1.8 eV.", "r²SCAN+U can choose the wrong magnetic order, or give one to a crystal that really has none."], "values": {"refractive_index_at_long_wavelengths": 1.77, "electronic_permittivity": 3.13, "refractive_index_at_589_nm": 1.79, "refractive_index_at_589_nm_by_polarisation": {"along a": 1.79, "along b": 1.77, "along c": 1.82}, "birefringence_at_long_wavelengths": 0.044, "birefringence_at_589_nm": 0.045, "abbe_number": 42, "onset_of_direct_absorption_at_1_per_μm_eV": 4.29, "onset_above_band_gap_eV": 0.53, "onset_of_direct_absorption_at_10_per_μm_eV": 5.79, "direct_absorption_at_589_nm_per_μm": 0, "efficiency_of_an_ideal_solar_cell_0.5_μm_thick_by_direct_absorption_percent": 0.0}, "structure": {"cell": {"a": 10.734, "b": 6.164, "c": 4.916}, "sites": [["Li", "4a", 0, 0, 0], ["Mn", "4c", 0.2229, 0.25, 0.484], ["As", "4c", 0.41, 0.25, 0.9249], ["O", "4c", 0.0538, 0.25, 0.7169], ["O", "4c", 0.407, 0.25, 0.2657], ["O", "8d", 0.1639, 0.5358, 0.2753]], "relaxed_in": "r²SCAN+U (U = 1.7 eV on Mn)", "starting_structure": "a calculated one from the Materials Project"}, "ground_state": {"method": "r²SCAN+U", "program": "dft", "energy_above_hull_meV_per_atom": 0, "magnetic_order": "antiferromagnetic"}, "notes_on_the_results": {"notes": ["Every transition is moved up by 1.07 eV, which makes the least direct gap 3.90 eV, as in HSE06. The band gap in HSE06 is 3.76 eV, and without phonons nothing is absorbed between the two.", "The transition across r²SCAN+U's least direct gap, at Γ, is forbidden or nearly so: its Kane energy 2|p|²/m is under 0.01 eV. The first transition at that point whose mean Kane energy is 1 eV or more lies 2.16 eV higher.", "Direct absorption that is under 1 per μm, but can still matter in a thick piece, begins at the least direct gap of 3.90 eV.", "Some polarisation reaches 1 per μm at 4.02 eV, and at 4.52 eV all of them do, a spread of 0.50 eV. By axis, it is first reached at 4.37 eV along a, 4.02 eV along b and 4.52 eV along c.", "Up to 11 eV, the mean ε₂, smoothed by 0.1 eV, has a peak of 3.1 at 8.9 eV."]}, "run_times": {"this_property": ["HSE06 single point with band energies (28 atoms, 30 k-points, bands at 6 k-points, spin-polarised): 86 s on 16 vCPUs (AMD EPYC).", "r²SCAN+U single point with independent-particle optics (28 atoms, 120 k-points, 60-point k-mesh for the optics, 209 bands, k·p interpolation between the k-points, spin-polarised): 87 s on 16 vCPUs (AMD EPYC).", "r²SCAN+U single point with independent-particle optics (28 atoms, 120 k-points, 1 k-point for the optics, 62 empty bands, spin-polarised): 63 s on 16 vCPUs (AMD EPYC).", "Together these used 63 vCPU-minutes."]}}